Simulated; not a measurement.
{"step": "NH3* → NH2* + H*", "covered_by": "(EtCp)*, 3 in the cell, or 1.9 a nm²", "abbreviations": {"EtCp": "ethylcyclopentadienyl, C7H9"}, "face": "Ir(111)", "about": "Part of a network of reactions for the thermal atomic layer deposition of Ir on itself. The slab was cut from the crystal at rev-vdW-DF2's lattice (a = 3.859 Å), and is 11.1 Å thick, with its lowest 67% of atoms held. In rev-vdW-DF2's tests of this slab with Cl, CO and an adatom, a finer k-mesh than the energies' moved an energy of adsorption by up to 0.02 eV (1.0%), a wider cell (where the site was the same) by 0.05 eV (2.3%), and more held layers by 0.06 eV (2.9%), where the percentages are of those energies' mean size.", "method": "Plane-wave PAW DFT in our DFT code. rev-vdW-DF2 made the structures and vibrations, from starts that learned potentials proposed, and r²SCAN+rVV10, optB88-vdW and RPBE are single points on those structures. optB88-vdW is close kin to rev-vdW-DF2, so their agreement shows little. RPBE has no dispersion, so it binds large fragments too weakly, to the slab and to each other. A star marks what is adsorbed. Energies are electronic, with no zero-point energy unless they say so. PET-MAD ran with D3 dispersion. The slab is Ir150, with its lowest 100 atoms held, in a cell of 1.61 nm² by 30 Å, with a dipole correction. Its k-mesh is 2×2 shifted for structures and 3×3 shifted for energies, which are extrapolated from a Gaussian smearing of 0.2 eV. Each energy had a search for lower electronic states. rev-vdW-DF2's also tested for a magnet, and the other methods have spin only where it found one. In a bond or a structure the slab's atoms are marked (s) and the layer's (l), and z is from the slab's highest atom under the layer alone. Atoms count as bonded within 1.22 times the sum of their covalent radii plus 0.1 Å, and hollows of different stacking aren't told apart. Wavenumbers are with the slab held still, so by the reduced mass the stretch of a bond to one of its atoms is too low, by up to about half where that atom is much the lighter. The layer is held still too, so the stretch of a heavy atom's bond to one of its light atoms can be several times too low. The layer's copies are spectators, and whatever the equation names is added to them. Every structure has that same count, which stay whole on the slab but are arranged anew, and its energy is taken against the layer alone, as its own search arranged it, which needn't be the lowest way. What is added can squeeze the spectators into the rest of a small cell, which can cost more than on a wide face at this coverage. Only a metal atom that is added, bare or in a complex, may bond to spectators, and not if one of its ligands is their like. Any other bond to one counts as another species, and so as another step. Whether such a layer would form, or last at a process's temperature, isn't tested here. Each reactant and product is at its lowest found, in a cell of its own with the whole layer.", "the_layer_alone_in_rev-vdW-DF2": {"copies_by_their_bonds": {"C to 1 Ir (×5)": 3}}, "search": "The learned potential PET-MAD began 18 scans and 40 guesses with the bonds half made, tried tops in 64 further arrangements of the spectators, and refined the lowest. DFT tried 3 of its lowest paths, and a lower one may exist. Moves between sites, of the spectators too, are taken to be faster than the step.", "known_errors": ["Against 15 barriers of small molecules on Ru, Rh, Ir and NiAl, derived from measurements (three are those of functionals that match molecular beams, one of them RPBE), the mean absolute error was 0.41 eV (46% of the mean size) in rev-vdW-DF2, 0.50 (55%) in r²SCAN+rVV10, 0.35 (39%) in optB88-vdW and 0.16 (18%) in RPBE. On average rev-vdW-DF2 put the 7 from the gas 0.56 eV (77%) too low, the 5 splittings on the surface 0.29 eV (31%) too low and the 3 recombinations 0.28 eV (22%) too high. In rev-vdW-DF2, 29 differences between them of over 0.2 eV (0.87 on average) were 58% off, and 86% had the right sign. So rev-vdW-DF2 missed our pass mark (0.2 eV and 25%, with differences under 50% off and 85% right in sign). RPBE met it. Trends between faces are barely tested. No measured case had a halogen, a precursor or a large ligand, or was on Mo or a silicide.", "That check is of clean faces. Among spectators only two values were checked, water's binding among O on Ru and CO's barrier to burning among O on Rh (with 0.44 of a layer, against the measured 0.5), and the mean absolute error was 0.18 eV (20% of the mean size) in rev-vdW-DF2, 0.33 (37%) in r²SCAN+rVV10, 0.18 (21%) in optB88-vdW and 0.27 (30%) in RPBE. These are too few for a pass.", "A lower arrangement may exist. A fragment that is no step's reactant has seldom had such a start.", "Of 161 random states and tops on covered faces, a search twice as long from another seed found one lower by over 0.1 eV for 29 (18%), by 1.12 eV at most, and only a higher one for 25. It found one for 1 of the 2 that had none.", "In 14 random cases with no spin in the narrower cells, VASP's r²SCAN+rVV10 gave the saddles' heights over their two ends within 0.008 eV of this program's on average (1.0% of their mean size), and 0.04 eV at worst."], "outcome": "The top is a saddle that was converged on DFT's forces, with a negative curvature along its mode. DFT relaxations from its two sides gave the structures before and after it. Those could stop at 0.05 eV/Å, so either may be a shelf and no true minimum.", "top_above_the_reactants_eV": {"covered": {"rev-vdW-DF2": 1.21, "r²SCAN+rVV10": 1.24, "optB88-vdW": 1.25, "RPBE": 1.47, "range": "0.26 eV, 20% of their mean size (0.04 eV without RPBE)"}, "clean": {"rev-vdW-DF2": 1.32, "r²SCAN+rVV10": 1.41, "optB88-vdW": 1.33, "RPBE": 1.38}}, "top_above_the_free_molecule_eV": {"covered": {"rev-vdW-DF2": 0.28, "r²SCAN+rVV10": 0.18, "optB88-vdW": 0.3, "RPBE": 1.2, "range": "1.02 eV, 208% of their mean size (0.12 eV without RPBE)", "signs": "agree"}, "clean": {"rev-vdW-DF2": 0.01, "r²SCAN+rVV10": -0.07, "optB88-vdW": 0.05, "RPBE": 0.64}}, "top_above_the_products_eV": {"covered": {"rev-vdW-DF2": 0.83, "r²SCAN+rVV10": 0.91, "optB88-vdW": 0.84, "RPBE": 1.21, "range": "0.38 eV, 40% of their mean size (0.08 eV without RPBE)"}, "clean": {"rev-vdW-DF2": 1.02, "r²SCAN+rVV10": 1.16, "optB88-vdW": 1.0, "RPBE": 0.94}}, "reaction_energy_eV": {"covered": {"rev-vdW-DF2": 0.38, "r²SCAN+rVV10": 0.34, "optB88-vdW": 0.41, "RPBE": 0.26, "range": "0.15 eV, 43% of their mean size (0.07 eV without RPBE)", "signs": "agree"}, "clean": {"rev-vdW-DF2": 0.3, "r²SCAN+rVV10": 0.25, "optB88-vdW": 0.33, "RPBE": 0.44}}, "rise_of_the_top_from_the_clean_face_eV": {"rev-vdW-DF2": 0.27, "r²SCAN+rVV10": 0.24, "optB88-vdW": 0.25, "RPBE": 0.55, "range": "0.31 eV, 95% of their mean size (0.03 eV without RPBE)", "signs": "agree"}, "rates": {"about": "By transition-state theory, at kT/h over the highest in free energy of the top and the two sides, with no tunnelling, diffusion or count of equivalent paths. Where two fragments meet, a constant is per site, and is to be multiplied by both coverages. The adsorbate's atoms vibrate harmonically on a rigid slab, with imaginary modes and those under 50 cm⁻¹ raised to that, which understates the entropy of what is loosely bound. They leave out the layer's own vibrations and the entropy of its arrangements.", "°C": [200, 300, 400], "forward": {"rev-vdW-DF2_zero_point_change_to_the_top_eV": -0.22, "rev-vdW-DF2_prefactor_over_the_top_at_300_°C_per_s": "1.3e+12", "log10_rate_constant_per_s": {"rev-vdW-DF2": [1.6, 3.5, 4.8], "r²SCAN+rVV10": [1.2, 3.2, 4.5], "optB88-vdW": [1.1, 3.1, 4.5], "RPBE": [-1.2, 1.1, 2.8], "range": [2.8, 2.4, 2.0], "range_without_RPBE": [0.5, 0.4, 0.3]}}, "backward": {"rev-vdW-DF2_zero_point_change_to_the_top_eV": -0.1, "rev-vdW-DF2_prefactor_over_the_top_at_300_°C_per_s": "1.7e+13", "log10_rate_constant_per_s": {"rev-vdW-DF2": [5.4, 6.8, 7.8], "r²SCAN+rVV10": [4.6, 6.2, 7.3], "optB88-vdW": [5.3, 6.8, 7.8], "RPBE": [1.4, 3.5, 5.0], "range": [4.0, 3.3, 2.8], "range_without_RPBE": [0.8, 0.6, 0.5]}}, "from_the_gas": {"about": "Of an ideal gas that is trapped at every collision, and then either leaves or takes this step, on 15 sites a nm². It assumes a free way to where the path begins, which may be a ready hole in the layer, so the real chance may be orders of magnitude lower.", "collisions_per_site_and_s_at_10_Pa": [20000.0, 18000.0, 16000.0], "log10_chance_per_collision_if_the_way_in_is_free": {"rev-vdW-DF2": [-5.1, -4.7, -4.4], "r²SCAN+rVV10": [-3.9, -3.7, -3.6], "optB88-vdW": [-5.3, -4.9, -4.5], "RPBE": [-14.8, -12.7, -11.2], "range": [10.9, 9.0, 7.6], "range_without_RPBE": [1.4, 1.2, 0.9]}}}, "in_rev-vdW-DF2": {"apart": {"NH3*": "N to 1 Ir", "H*": "H to 1 Ir", "NH2*": "N to 2 Ir"}, "along_the_path": {"before": {"eV_against_the_top_on_the_structures_mesh": -1.06, "parting_N1–H3_Å": 1.02, "bonded": "N to 1 Ir"}, "top": {"eV_against_the_top_on_the_structures_mesh": 0.0, "parting_N1–H3_Å": 1.62, "bonded": "N to 1 Ir; H to 1 Ir"}, "after": {"eV_against_the_top_on_the_structures_mesh": -0.34, "parting_N1–H3_Å": 2.62, "bonded": "N to 1 Ir; H to 1 Ir"}}, "at_the_top": {"bonds_to_the_slab_Å": {"N1–Ir(s)": [2.07], "H3–Ir(s)": [1.7]}, "own_bonds_Å": {"N1–H2": 1.02, "N1–H4": 1.02}, "bader_charge_e": -0.16, "bader_charges_e": {"N1": -0.97, "H2": 0.35, "H3": 0.12, "H4": 0.34}, "work_function_eV": {"the_layer_alone": 3.85, "with_it": 3.73}, "wavenumbers_cm-1": "727i 173 255 312 442 594 707 794 1278 1444 3347 3468", "to_the_nearest_spectators_Å": ["H4–H(l) 2.25", "H2–H(l) 2.36", "H3–C(l) 2.80"], "structure_Å": "N1 0.00 0.00 1.88; H2 -0.57 0.69 2.37; H3 -0.69 -1.34 1.29; H4 0.85 -0.21 2.40; Ir(s) 0.24 0.36 -0.15; Ir(s) -1.08 -1.99 -0.23; H(l) 2.98 -0.95 2.40; H(l) -1.76 2.19 3.75; C(l) -3.24 -2.25 1.99"}}, "notes": ["Some of the clean face's values are from a cell of another width."], "doubts": ["The barrier to getting through the layer from the gas has no estimate here, and may be what limits this step."], "run_times": ["a search for a fragment's layers with the learned potential PET-MAD (262 atoms): 4,219 s on 16 vCPUs (AMD EPYC).", "anneals by molecular dynamics, and relaxations with a learned potential, and not DFT (198 atoms): 129 s on one shared H100.", "relaxations with a learned potential, and not DFT (198 atoms): 2 s on one shared H100.", "rev-vdW-DF2 relaxation of a slab in our DFT code, 4 runs (198 atoms): 288 to 540 s each on 16 vCPUs (AMD EPYC).", "a run of our DFT code that needed more memory, 2 runs (198 atoms): 354 to 375 s each on 16 vCPUs (AMD EPYC).", "rev-vdW-DF2 single point on a slab in our DFT code, with a search for lower electronic states, 3 runs (198 to 202 atoms): 757 to 1,872 s each on 32 vCPUs (AMD EPYC, Intel Xeon).", "a search for a fragment's poses with the learned potential PET-MAD (154 atoms): 183 s on 16 vCPUs (AMD EPYC).", "a search for a step's saddles with the learned potential PET-MAD, 2 runs (154 to 202 atoms): 2,168 to 2,668 s each on 16 vCPUs (AMD EPYC, Intel Xeon).", "a search for a fragment's poses among spectators with the learned potential PET-MAD (202 atoms): 951 s on 16 vCPUs (Intel Xeon).", "rev-vdW-DF2 search for a saddle and its ends in our DFT code, with the learned potential PET-MAD choosing the steps (202 atoms): 4,240 s on 16 vCPUs (AMD EPYC).", "r²SCAN+rVV10 single point on a slab in our DFT code, with a search for lower electronic states (198 atoms): 1,107 s on 16 vCPUs (AMD EPYC).", "optB88-vdW single point on a slab in our DFT code, with a search for lower electronic states (198 atoms): 340 s on 16 vCPUs (AMD EPYC).", "RPBE single point on a slab in our DFT code, with a search for lower electronic states (198 atoms): 311 s on 16 vCPUs (AMD EPYC).", "rev-vdW-DF2 single point on a slab in our DFT code, with a search for lower electronic states (198 atoms): 130 s on 16 vCPUs (AMD EPYC).", "r²SCAN+rVV10 single point on a slab in our DFT code, with a search for lower electronic states (202 atoms): 530 s on 32 vCPUs (Intel Xeon).", "optB88-vdW single point on a slab in our DFT code, with a search for lower electronic states (202 atoms): 266 s on 32 vCPUs (Intel Xeon).", "RPBE single point on a slab in our DFT code, with a search for lower electronic states (202 atoms): 190 s on 32 vCPUs (Intel Xeon).", "rev-vdW-DF2 force constants of an adsorbate by finite differences in our DFT code (202 atoms): 1,586 s on 16 vCPUs (AMD EPYC)."]}